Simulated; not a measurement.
{"formula": "Li2Pd3Ag4", "space_group": "C2/m", "property": "electric field gradients and quadrupole couplings", "method": {"name": "r²SCAN", "program": "dft", "known_error": "In our tests on 74 crystals, 83 quadrupole couplings of various elements lay typically 10% from the measured ones, and within 25% four times in five, though small ones can be far off."}, "notes": ["The gradients are for atoms at rest. Vzz is the tensor's principal value of largest size. A coupling is the size of eQVzz/h, for the isotope's tabulated quadrupole moment Q (Stone, IAEA, INDC(NDS)-0833, 2021). A site's number counts its element's sites in the structure's order."], "caution": "Some of these results are doubtful; see the notes after them.", "structure": {"cell": {"a": 8.707, "b": 4.05, "c": 8.333, "beta": 106.83}, "sites": [["Li", "4i", 0.3303, 0, 0.7703], ["Pd", "2a", 0, 0, 0], ["Pd", "4i", 0.334, 0, 0.4474], ["Ag", "4i", 0.0019, 0, 0.3328], ["Ag", "4i", 0.3342, 0, 0.1101]], "relaxed_in": "r²SCAN", "starting_structure": "a calculated one from the Alexandria database"}, "values": {"sites": {"Li": {"Vzz_1e21_V_per_m2": 0.06, "asymmetry": 0.4, "Vzz_axis": "at 60° to its shortest bond (to Pd)", "isotope": "7Li", "quadrupole_coupling_size_MHz": 0.056, "highest_NQR_line_MHz": 0.029}, "Pd1": {"Vzz_1e21_V_per_m2": null}, "Pd2": {"Vzz_1e21_V_per_m2": null}, "Ag1": {"Vzz_1e21_V_per_m2": -2.36, "asymmetry": 0.97}, "Ag2": {"Vzz_1e21_V_per_m2": 1.29, "asymmetry": 0.5}}}, "ground_state": {"method": "r²SCAN", "program": "dft", "energy_above_hull_meV_per_atom": 22, "magnetic_order": "none"}, "notes_on_the_results": {"notes": ["In 10²¹ V/m², Vzz comes out as −3.36 (asymmetry 0.06) at Pd1 and +2.77 (asymmetry 0.53) at Pd2. That isn't given as a value, since it's what is left of large parts that cancel, on which our codes have disagreed.", "At Ag1 and Ag2, a coarser mesh of k-points may change the gradient by up to a quarter, or by 0.04 × 10²¹ V/m² where it is small.", "Where the asymmetry is near 1, Vzz's sign and axis say little."]}, "run_times": {"this_property": ["r²SCAN single point with electric field gradients, 2 runs (9 atoms): 13 s (1,512 k-points) and 19 s (2,800 k-points) on 16 vCPUs (AMD EPYC)."]}}